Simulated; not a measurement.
{"formula": "Pb2TmSbO6", "space_group": "C2/c", "property": "orbital make-up of the electronic states", "method": {"name": "r²SCAN, with Löwdin's projections of the states", "program": "our DFT code", "known_error": "In our tests on 61 crystals, our DFT code and VASP agreed within 0.05 eV on a centre and 1 point on a share nine times in ten, but another choice of orbitals often changes a share by 10 to 60% of itself, and typically moves a centre by 0.1 eV, or by 0.3 for an early metal's d and 0.7 for a metal's p."}, "notes": ["Our DFT code projects the states on free atoms' orbitals, made orthogonal by Löwdin's method, and our own script averages over energy, so counts and shares are approximate.", "A shell's centre is the mean energy of the middle 80% of its filled states, over all its element's atoms, and its marks are the means around their 10% and 90% points. Its count includes its share of the bonds, so a formally empty shell has one too.", "What a shell has below the lowest energy that is counted, as in the 2s bands of N, O and F, is left out, so its count can be short.", "Energies are from the valence-band top, and states are counted down to −12 eV, or −17 for Pb 6s and Sb 5s. A shell may have gaps between its marks, so its centre is a mean and needn't be a level. Weight in a distant band can pull a mark far out, and the centre too.", "The shares of the highest filled and the lowest empty state are means over any states that are degenerate with them. Those within 0.3 eV can differ, since a flatter band nearby can outweigh that state.", "The rest of the states lies in shells that aren't named, such as most elements' outer s, or in no orbital, as between the atoms. Most metals' empty p shells aren't projected on, so their neighbours' counts and shares take in part of that weight.", "The d shell of Tm is wide enough to take in part of the neighbours' states, so its weight in the filled states can be too high.", "These states are calculated without spin–orbit coupling, which would split Pb 6p and Sb 5p.", "The remaining notes are on the crystal's structure and ground state.", "Tm is calculated as trivalent, with its 4f electrons held in the core, so their moment and levels are left out. Its PAW file is pslibrary's, regenerated with an added f projector that was set by agreement with VASP.", "Tm's empty 4f level may really lie below the conduction band, and narrow the gap.", "The gap in r²SCAN is usually too narrow, unless a real 4f level lies inside it.", "With spin–orbit coupling a gap in r²SCAN is usually too narrow, so it needn't be nearer the real one than the gap without.", "The ground state's values with spin–orbit coupling are our DFT code's without it, plus the changes that VASP finds in r²SCAN, since our DFT code can't add it with our PAW files that hold 4f electrons in the core."], "caution": "The crystal's structure or ground state is in some doubt; see the notes after the results.", "structure": {"cell": {"a": 10.132, "b": 5.83, "c": 10.116, "beta": 108.8}, "sites": [["Pb", "8f", 0.1313, 0.2153, 0.628], ["Tm", "4e", 0, 0.2529, 0.25], ["Sb", "4c", 0.25, 0.25, 0], ["O", "8f", 0.1014, 0.2089, 0.0884], ["O", "8f", 0.1462, 0.0315, 0.8521], ["O", "8f", 0.1535, 0.488, 0.381]], "relaxed_in": "r²SCAN", "starting_structure": "a calculated one from the Materials Project"}, "values": {"filled_shells": {"Pb 6s": {"electrons_per_atom": 1.8, "centre_eV": -5.48, "lower_mark_eV": -7.3, "upper_mark_eV": -0.4}, "Pb 6p": {"electrons_per_atom": 0.9, "centre_eV": -2.82, "lower_mark_eV": -4.4, "upper_mark_eV": -1.2}, "Tm 5d": {"electrons_per_atom": 1.3, "centre_eV": -3.53, "lower_mark_eV": -7.1, "upper_mark_eV": -1.4}, "Sb 5s": {"electrons_per_atom": 0.7, "centre_eV": -7.94, "lower_mark_eV": -8.2, "upper_mark_eV": -7.1}, "Sb 5p": {"electrons_per_atom": 1.1, "centre_eV": -4.66, "lower_mark_eV": -5.4, "upper_mark_eV": -3.9}, "O 2p": {"electrons_per_atom": 5.0, "centre_eV": -2.3, "lower_mark_eV": -5.4, "upper_mark_eV": -0.7}}, "shares_within_0.3_eV_of_the_valence_band_top_percent": {"O 2p": 76, "Pb 6s": 19, "Pb 6p": 2, "Tm 5d": 1, "the rest": 2}, "shares_within_0.3_eV_of_the_conduction_band_bottom_percent": {"Pb 6p": 63, "O 2p": 11, "Tm 5d": 5, "Sb 5s": 1, "Pb 6s": 1, "the rest": 19}, "shares_of_the_highest_filled_state_percent": {"O 2p": 74, "Pb 6s": 23, "Pb 6p": 2, "the rest": 1}, "shares_of_the_lowest_empty_state_percent": {"Pb 6p": 64, "O 2p": 10, "Tm 5d": 5, "Sb 5s": 1, "the rest": 20}}, "ground_state": {"method": "r²SCAN", "program": "our DFT code", "energy_above_hull_meV_per_atom": 18, "magnetic_order_without_4f_moments": "none"}, "notes_on_the_results": {"notes": ["The remaining notes are on the crystal's structure and ground state.", "The ground state's band edges weren't searched for again with spin–orbit coupling, so its gap with that may be too wide."]}, "run_times": {"this_property": ["Our DFT code, r²SCAN single point with density of states (20 atoms, 108 k-points, 864-point k-mesh for the density of states): 47 s on 16 vCPUs (AMD EPYC)."]}}